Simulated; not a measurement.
{"formula": "Cu2ZnSnTe2Se2", "space_group": "C2", "property": "orbital make-up of the electronic states", "method": {"name": "r²SCAN+rVV10, with Löwdin's projections of the states", "program": "our DFT code", "known_error": "In our tests on 61 crystals, our DFT code and VASP agreed within 0.05 eV on a centre and 1 point on a share nine times in ten, but another choice of orbitals often changes a share by 10 to 60% of itself, and typically moves a centre by 0.1 eV, or by 0.3 for an early metal's d and 0.7 for a metal's p."}, "notes": ["Our DFT code projects the states on free atoms' orbitals, made orthogonal by Löwdin's method, and our own script averages over energy, so counts and shares are approximate.", "A shell's centre is the mean energy of the middle 80% of its filled states, over all its element's atoms, and its marks are the means around their 10% and 90% points. Its count includes its share of the bonds, so a formally empty shell has one too.", "In our tests against measurement (in arXiv:1505.05245 and arXiv:2007.11150), r²SCAN put the d states of Zn and Cd 1.6 to 3.2 eV too high.", "Energies are from the valence-band top, and states are counted down to −12 eV, or −17 for Zn 3d, Sn 5s, Sn 5p, Te 5s, Te 5p and Se 4p. A shell may have gaps between its marks, so its centre is a mean and needn't be a level. Weight in a distant band can pull a mark far out, and the centre too.", "The shares of the highest filled and the lowest empty state are means over any states that are degenerate with them. Those within 0.3 eV can differ, since a flatter band nearby can outweigh that state.", "The rest of the states lies in shells that aren't named, such as most elements' outer s, or in no orbital, as between the atoms. Most metals' empty p shells aren't projected on, so their neighbours' counts and shares take in part of that weight.", "These states are calculated without spin–orbit coupling, which would split Se 4p, Sn 5p and Te 5p, and could mix or swap the make-up of the band edges.", "The remaining notes are on the crystal's structure and ground state.", "r²SCAN+rVV10 puts Cu's and Ag's filled d levels too high, so such a compound's gap is typically 0.6 to 1.1 eV too narrow, and can close."], "structure": {"cell": {"a": 13.128, "b": 5.882, "c": 5.869, "beta": 116.36}, "sites": [["Cu", "4c", 0.25, 0, 0.2766], ["Zn", "2a", 0, 0.5186, 0], ["Sn", "2b", 0, 0.9775, 0.5], ["Te", "4c", 0.1383, 0.2591, 0.8968], ["Se", "4c", 0.1333, 0.7389, 0.3715]], "relaxed_in": "r²SCAN+rVV10", "starting_structure": "a calculated one from the Open Quantum Materials Database"}, "values": {"filled_shells": {"Cu 3d": {"electrons_per_atom": 9.8, "centre_eV": -2.24, "lower_mark_eV": -3.7, "upper_mark_eV": -1.1}, "Zn 3d": {"electrons_per_atom": 10.0, "centre_eV": -7.52, "lower_mark_eV": -7.7, "upper_mark_eV": -7.3}, "Sn 5s": {"electrons_per_atom": 1.4, "centre_eV": -8.43, "lower_mark_eV": -13.4, "upper_mark_eV": -4.5}, "Sn 5p": {"electrons_per_atom": 2.1, "centre_eV": null, "lower_mark_eV": null, "upper_mark_eV": -1.8}, "Te 5s": {"electrons_per_atom": 1.8, "centre_eV": -11.86, "lower_mark_eV": -12.3, "upper_mark_eV": -7.6}, "Te 5p": {"electrons_per_atom": 4.6, "centre_eV": -3.31, "lower_mark_eV": -5.9, "upper_mark_eV": -0.9}, "Se 4p": {"electrons_per_atom": 4.8, "centre_eV": -3.88, "lower_mark_eV": -6.3, "upper_mark_eV": -1.2}}, "shares_within_0.3_eV_of_the_valence_band_top_percent": {"Cu 3d": 36, "Te 5p": 33, "Se 4p": 26, "Sn 5p": 1, "Zn 3d": 1, "the rest": 3}, "shares_within_0.3_eV_of_the_conduction_band_bottom_percent": {"Te 5p": 28, "Sn 5s": 25, "Se 4p": 21, "Cu 3d": 7, "Te 5s": 3, "Sn 5p": 1, "the rest": 14}, "shares_of_the_highest_filled_state_percent": {"Te 5p": 35, "Cu 3d": 34, "Se 4p": 28, "Zn 3d": 1, "the rest": 2}, "shares_of_the_lowest_empty_state_percent": {"Te 5p": 31, "Cu 3d": 17, "Se 4p": 16, "Sn 5s": 11, "Te 5s": 5, "Zn 3d": 1, "Sn 5p": 1, "the rest": 19}}, "ground_state": {"method": "r²SCAN+rVV10", "program": "our DFT code", "energy_above_hull_meV_per_atom": 36, "magnetic_order": "none"}, "notes_on_the_results": {"notes": ["Part of Sn 5p lies far down, among the s bands, which pull its lower mark down to −12.9 eV, and can pull its centre too, which comes out at −5.21 eV, so neither is given as a value."]}, "run_times": {"this_property": ["Our DFT code, r²SCAN+rVV10 single point with density of states (8 atoms, 7×7×7 k-mesh, 11×11×11 k-mesh for the density of states): 66 s on 16 vCPUs (AMD EPYC)."]}}